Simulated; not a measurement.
{"material": "amorphous Ga₃₅Zr₂₅In₂₃Zn₁₇ oxide", "family": "amorphous oxide semiconductors", "design": {"base": "Ga", "second": "Zr", "second_percent": 25, "third": "In", "third_percent": 23, "fourth": "Zn", "fourth_percent": 17}, "nominal_atomic_percent": {"Ga": 13.78, "In": 9.06, "O": 60.63, "Zn": 6.69, "Zr": 9.84}, "method": "One cell of this glass, which learned potentials quenched from the melt and DFT then relaxed. One cell's values scatter about the glass's. Springs kept the hot anions from pairing. So fast a quench leaves more disorder than a real glass has, and the composition may really crystallise or unmix. VASP then calculated the cells in r²SCAN+rVV10 at one k-point, without spin. A cell counts as relaxed if no force is over 0.15 eV/Å. A learned potential proposes how the ions follow a strain or a field, and directions in which it slides are pinned. That can leave one cell's modulus a fifth too high. The moduli are Voigt's averages, an upper bound. Neighbours are counted within 1.32 times the cation's usual distance to its three nearest anions, and their means are over the cations. The mean bond length averages each kind of bond's median. The formation energy is from the elements' crystals and molecules, whose runs had their own cutoff and k-meshes, with no correction. The electrons' responses are plain r²SCAN's. The spectrum is of independent electrons on a finer mesh, with the empty bands raised by HSE06's shift. Tauc's line is fitted where α is 30,000 to 200,000 per cm, and no gap is given where it ends well below the cells' lowest transitions. The index is at 633 nm, from ε∞ in a finite field, with that spectrum's dispersion.", "check_against_measurements": {"summary": "Against measurements on dense films and bulk glasses of oxides and oxynitrides, this method's mean error, and its root-mean-square error in a change, were: density 1% low and 5% (45 cases); Young's modulus 18% low and 21% (29 cases); index 1% high and 3% (34 cases); dielectric constant κ 3% low and 37% (76 cases); Tauc gap 13% low and 23% (31 cases, and 1 with no value). Over amorphous materials of all sorts, they were 1% high and 2% for 50 bond lengths, and 1% high and 13% for 53 coordination numbers. No formation energy or thermal conductivity was compared.", "properties": {"density": {"bar": "met", "least_change_taken_as_resolved": "12%"}, "Young's modulus": {"bar": "missed, with an error in a change of 21% (23% among films), against a bar of 11% and 64% for predicting no change", "least_change_taken_as_resolved": "26%"}, "refractive index": {"bar": "missed, with an error in a change of 4.1% among films, against a bar of 3.5% and 19% for predicting no change", "least_change_taken_as_resolved": "7%"}, "dielectric constant κ": {"bar": "missed, with an error in a change of 37% (45% among films), against a bar of 15% and 90% for predicting no change", "least_change_taken_as_resolved": "57%"}, "mean bond length": {"bar": "missed, with an error in a change of 2.7% among films, against a bar of 2% and 22% for predicting no change", "least_change_taken_as_resolved": "4%"}, "mean coordination number": {"bar": "missed, with an error in a change of 13% (15% among films), against a bar of 10% and 69% for predicting no change", "least_change_taken_as_resolved": "17%"}}}, "atoms_in_the_cell": {"Ga": 14, "In": 10, "O": 63, "Zn": 7, "Zr": 10}, "density_g_per_cm3": 5.646, "youngs_modulus_gpa": 109.875, "mean_coordination": 5.122, "mean_bond_length_angstrom": 2.044, "formation_energy_ev_per_atom": -2.328, "bulk_modulus_gpa": 106.353, "shear_modulus_gpa": 41.374, "failures": [], "structure_from_the_learned_potential": {"cubic_cell_side_angstrom": 10.999, "positions_angstrom": {"Ga": [[6.621, 10.098, 7.451], [0.453, 5.27, 5.455], [8.929, 3.762, 6.156], [1.088, 5.578, 2.182], [4.275, 1.581, 4.389], [5.488, 8.615, 2.81], [2.297, 2.802, 9.173], [7.492, 0.816, 4.888], [2.365, 5.659, 9.09], [3.242, 4.122, 3.085], [5.894, 10.236, 0.092], [10.42, 2.384, 4.254], [10.95, 0.565, 9.796], [6.458, 4.566, 7.852]], "In": [[8.778, 9.322, 9.994], [9.48, 6.609, 7.416], [3.413, 7.493, 0.507], [0.389, 9.705, 1.208], [1.117, 8.437, 7.503], [3.732, 9.639, 6.022], [5.838, 5.405, 2.665], [10.853, 6.488, 10.624], [4.049, 4.705, 6.262], [4.353, 2.16, 0.812]], "O": [[10.175, 2.48, 2.444], [2.449, 2.363, 10.997], [6.727, 3.685, 9.448], [7.665, 3.088, 1.911], [7.417, 9.194, 0.815], [10.129, 0.29, 0.468], [4.981, 10.05, 1.828], [10.32, 5.386, 1.475], [10.078, 4.317, 4.512], [10.074, 9.144, 2.849], [4.673, 0.589, 10.561], [7.857, 5.261, 6.731], [10.198, 8.374, 0.117], [3.945, 3.342, 4.571], [8.908, 7.457, 5.407], [3.406, 1.485, 8.346], [2.119, 10.251, 7.459], [1.681, 8.881, 4.177], [9.348, 0.142, 8.885], [2.275, 5.261, 5.363], [10.504, 4.609, 7.012], [3.849, 1.289, 2.627], [0.57, 1.976, 5.494], [5.355, 5.985, 7.433], [3.059, 5.968, 2.802], [3.013, 0.255, 4.91], [0.274, 7.002, 6.227], [7.574, 5.637, 1.243], [7.004, 8.259, 3.711], [1.549, 3.776, 2.547], [4.725, 9.907, 7.781], [1.046, 4.453, 9.755], [2.999, 4.213, 8.12], [7.537, 5.345, 3.898], [5.633, 3.404, 6.72], [5.677, 0.868, 5.288], [9.387, 5.547, 9.407], [5.02, 6.173, 4.615], [7.959, 0.341, 3.111], [1.412, 10.453, 10.1], [6.841, 9.445, 9.243], [0.637, 6.508, 3.78], [3.044, 7.731, 6.493], [1.126, 7.012, 8.952], [1.326, 0.329, 2.272], [4.153, 8.802, 4.059], [9.748, 8.498, 8.224], [9.294, 2.701, 10.459], [1.659, 6.379, 0.628], [6.428, 8.241, 6.835], [10.939, 9.785, 5.961], [8.587, 2.325, 4.978], [6.555, 0.894, 8.04], [8.796, 2.835, 7.796], [7.896, 10.501, 6.12], [6.79, 6.762, 9.714], [4.642, 3.936, 1.817], [5.244, 7.188, 1.605], [0.605, 1.985, 8.826], [2.368, 8.979, 1.493], [7.249, 0.794, 0.037], [4.416, 9.022, 10.217], [3.865, 6.535, 9.687]], "Zn": [[1.164, 2.127, 1.585], [7.709, 5.052, 10.408], [6.97, 7.351, 0.561], [5.009, 1.755, 7.348], [1.225, 0.329, 5.984], [8.209, 9.422, 2.663], [9.478, 10.161, 7.122]], "Zr": [[7.745, 1.828, 9.281], [8.602, 1.411, 1.471], [3.278, 10.66, 9.271], [10.672, 8.302, 4.535], [2.764, 7.136, 4.472], [8.881, 4.511, 2.586], [6.936, 6.91, 5.346], [2.975, 10.34, 2.859], [10.342, 3.651, 8.984], [5.385, 7.691, 8.682]]}}, "structure_relaxed_by_dft": {"cubic_cell_side_angstrom": 10.981, "positions_angstrom": {"Ga": [[6.603, 10.073, 7.443], [0.453, 5.273, 5.435], [8.909, 3.765, 6.136], [1.08, 5.583, 2.18], [4.263, 1.593, 4.378], [5.482, 8.609, 2.811], [2.3, 2.795, 9.148], [7.478, 0.808, 4.876], [2.367, 5.648, 9.081], [3.231, 4.127, 3.07], [5.883, 10.216, 0.085], [10.423, 2.394, 4.231], [10.929, 0.556, 9.77], [6.45, 4.562, 7.853]], "In": [[8.767, 9.324, 9.994], [9.473, 6.603, 7.421], [3.414, 7.46, 0.534], [0.397, 9.664, 1.189], [1.107, 8.439, 7.503], [3.722, 9.636, 6.014], [5.818, 5.394, 2.669], [10.825, 6.465, 10.602], [4.053, 4.702, 6.248], [4.372, 2.17, 0.793]], "O": [[10.166, 2.468, 2.41], [2.446, 2.347, 10.978], [6.703, 3.665, 9.45], [7.637, 3.075, 1.907], [7.413, 9.182, 0.823], [10.072, 0.229, 0.442], [4.971, 10.053, 1.83], [10.293, 5.382, 1.472], [10.052, 4.318, 4.487], [10.072, 9.134, 2.844], [4.658, 0.594, 10.533], [7.845, 5.27, 6.729], [10.154, 8.328, 0.136], [3.986, 3.368, 4.548], [8.898, 7.45, 5.406], [3.407, 1.469, 8.32], [2.116, 10.246, 7.452], [1.692, 8.875, 4.212], [9.307, 0.161, 8.86], [2.281, 5.249, 5.343], [10.493, 4.604, 6.996], [3.832, 1.312, 2.607], [0.61, 2.018, 5.475], [5.333, 5.971, 7.43], [3.054, 5.982, 2.783], [3.0, 0.273, 4.899], [0.281, 7.006, 6.224], [7.558, 5.623, 1.257], [7.007, 8.231, 3.702], [1.526, 3.774, 2.57], [4.703, 9.86, 7.789], [1.046, 4.43, 9.721], [3.014, 4.206, 8.095], [7.518, 5.319, 3.909], [5.651, 3.399, 6.692], [5.658, 0.85, 5.281], [9.369, 5.513, 9.393], [5.007, 6.182, 4.608], [7.95, 0.329, 3.103], [1.394, 10.399, 10.08], [6.825, 9.435, 9.247], [0.628, 6.513, 3.778], [3.052, 7.714, 6.503], [1.114, 6.997, 8.933], [1.316, 0.324, 2.241], [4.154, 8.807, 4.065], [9.732, 8.496, 8.224], [9.289, 2.673, 10.439], [1.657, 6.358, 0.606], [6.421, 8.222, 6.838], [10.917, 9.8, 5.957], [8.595, 2.304, 4.971], [6.53, 0.885, 8.024], [8.768, 2.831, 7.778], [7.876, 10.466, 6.102], [6.798, 6.754, 9.704], [4.624, 3.951, 1.783], [5.249, 7.179, 1.608], [0.605, 1.969, 8.79], [2.367, 8.947, 1.516], [7.22, 0.796, 0.04], [4.403, 8.999, 10.219], [3.866, 6.524, 9.681]], "Zn": [[1.16, 2.137, 1.572], [7.69, 5.032, 10.407], [6.985, 7.338, 0.573], [4.998, 1.751, 7.306], [1.222, 0.361, 6.0], [8.207, 9.387, 2.658], [9.457, 10.166, 7.114]], "Zr": [[7.723, 1.815, 9.262], [8.585, 1.397, 1.468], [3.279, 10.632, 9.266], [10.662, 8.306, 4.534], [2.776, 7.132, 4.484], [8.857, 4.503, 2.581], [6.931, 6.9, 5.341], [2.975, 10.347, 2.852], [10.325, 3.63, 8.953], [5.373, 7.674, 8.677]]}}, "run_times": ["melt and quench on the learned potential PET-MAD-S 1.6 (with VASP's single points, to correct its pressure), 6 runs (99 to 104 atoms): 2,486 to 3,972 s each on 16 vCPUs (AMD EPYC, Intel Xeon).", "r²SCAN+rVV10 relaxation in VASP, 6 runs (99 to 104 atoms): 819 to 8,417 s each on 16 vCPUs (AMD EPYC, Intel Xeon).", "r²SCAN response to a field in VASP, 4 runs (99 to 104 atoms): 1,521 to 2,799 s each on 16 vCPUs (AMD EPYC, Intel Xeon).", "r²SCAN+rVV10 force constants in VASP, 4 runs (99 to 104 atoms): 1,453 to 2,635 s each on 16 vCPUs (Intel Xeon).", "r²SCAN+rVV10 elastic constants in VASP, 5 runs (99 to 104 atoms): 2,441 to 3,630 s each on 16 vCPUs (AMD EPYC, Intel Xeon).", "HSE06 levels in VASP, 4 runs (99 to 104 atoms): 418 to 600 s each on 16 vCPUs (AMD EPYC, Intel Xeon).", "r²SCAN optical spectrum in VASP, 4 runs (99 to 104 atoms): 1,870 to 2,222 s each on 16 vCPUs (AMD EPYC, Intel Xeon).", "r²SCAN+rVV10 elastic constants in VASP, with no result: 4,423 s on 16 vCPUs (Intel Xeon).", "r²SCAN response to a field in VASP (again, by damped steps, as the Born charges had missed their sum rule) (104 atoms): 7,471 s on 16 vCPUs (AMD EPYC)."]}